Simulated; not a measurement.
{"formula": "Dy(OH)2Cl", "space_group": "P2_1/m", "property": "Seebeck coefficient against doping and temperature", "of": {"carriers": "electrons"}, "method": {"name": "Boltzmann equation at a constant relaxation time, on HSE06's bands without spin–orbit coupling, as our own script fitted them to its levels and r²SCAN's", "program": "Our DFT code and BoltzTraP2 26.3.1", "known_error": "In our only tests with gaps over 1 eV in r²SCAN, on three oxides and TiCoSb, whose gaps reach 2.2 eV, it fell short of all 14 measured coefficients, typically by a third. Those tests were with spin–orbit coupling."}, "notes": ["BoltzTraP2 interpolated the bands from 215 k-points that symmetry leaves distinct, and misses further points near the edges by about 2 meV.", "Each mass is that of one parabolic band with as many electrons and the same conductivity or Seebeck coefficient.", "The values without an axis are for grains of all orientations side by side. In so low a symmetry the axes are the conductivity's principal ones, which are found anew at each doping and temperature.", "While one sign of carrier conducts, the coefficient depends on how the relaxation time changes with energy, and not on its length. The second set of values has scattering in proportion to the density of states, which in doped crystals missed measurements by more, nearly always falling short, and sometimes had the wrong sign.", "The highest power factor is sought among the dopings of 10¹⁷ to 10²¹ per cm³ that give the coefficient the carriers' own sign, and leave the Fermi level within 0.5 eV of the gap.", "Doping only moves the Fermi level in the static crystal's bands, which is crude at 10²¹ per cm³. Phonon drag and polarons are left out, and whether the crystal can be so doped or so heated isn't calculated.", "The remaining notes are on the crystal's structure and ground state.", "Dy is calculated as trivalent, with its 4f electrons held in the core, so their moment and levels are left out. Its PAW file is pslibrary's, regenerated with an added f projector that was set by agreement with VASP.", "The gap in r²SCAN+rVV10 is usually too narrow, but the 4f levels that are left out, above all Pr's and Tb's, can really lie inside a wide gap, and make the real one narrower still."], "caution": "Some of these results are doubtful; see the notes after them.", "structure": {"cell": {"a": 6.092, "b": 3.624, "c": 6.592, "beta": 108.52}, "sites": [["Dy", "2e", 0.2074, 0.25, 0.3814], ["O", "2e", 0.0564, 0.25, 0.6623], ["O", "2e", 0.603, 0.25, 0.4116], ["H", "2e", 0.1633, 0.25, 0.8067], ["H", "2e", 0.6213, 0.25, 0.2711], ["Cl", "2e", 0.7361, 0.25, 0.9328]], "relaxed_in": "r²SCAN+rVV10", "starting_structure": "a measured one from the Crystallography Open Database"}, "values": {"net_doping_per_cm3": [1e+18, 1e+19, 1e+20, 1e+21], "seebeck_coefficient_microvolt_per_K": {"300 K": [-484, -288, -118, -38], "600 K": [-580, -383, -197, -71], "900 K": [-640, -443, -251, -99]}, "seebeck_coefficient_with_scattering_by_density_of_states_microvolt_per_K": {"300 K": [-429, -236, -78, -11], "600 K": [-519, -323, -139, -29], "900 K": [-573, -376, -185, -48]}, "seebeck_coefficient_by_axis_microvolt_per_K": {"best conducting": {"300 K": [-487, -292, -122, -42], "600 K": [-587, -390, -204, -77], "900 K": [-649, -451, -260, -104]}, "second": {"300 K": [-482, -287, -116, -39], "600 K": [-578, -380, -194, -71], "900 K": [-638, -441, -250, -100]}, "third": {"300 K": [-479, -284, -112, -21], "600 K": [-567, -369, -181, -47], "900 K": [-619, -421, -228, -77]}}, "conductivity_over_relaxation_time_1e18_per_ohm_m_s": {"300 K": [0.031, 0.31, 2.9, 23], "600 K": [0.029, 0.29, 2.8, 22], "900 K": [0.026, 0.26, 2.6, 21]}, "conductivity_over_relaxation_time_by_axis_1e18_per_ohm_m_s": {"best conducting": {"300 K": [0.04, 0.4, 4.0, 35], "600 K": [0.039, 0.39, 3.8, 34], "900 K": [0.037, 0.37, 3.7, 33]}, "second": {"300 K": [0.035, 0.35, 3.3, 25], "600 K": [0.032, 0.32, 3.1, 24], "900 K": [0.029, 0.29, 2.8, 23]}, "third": {"300 K": [0.017, 0.17, 1.6, 8.6], "600 K": [0.015, 0.15, 1.4, 8.2], "900 K": [0.013, 0.13, 1.2, 7.7]}}, "fermi_level_above_the_conduction_band_bottom_eV": {"300 K": [-0.08, -0.02, 0.07, 0.31], "600 K": [-0.22, -0.1, 0.04, 0.3], "900 K": [-0.38, -0.2, -0.01, 0.28]}, "conductivity_mass_in_electron_masses": {"300 K": [0.91, 0.91, 0.96, 1.2], "600 K": [0.98, 0.99, 1.0, 1.3], "900 K": [1.1, 1.1, 1.1, 1.3]}, "seebeck_mass_in_electron_masses": {"300 K": [0.93, 0.93, 0.95, 1.3], "600 K": [0.98, 0.98, 1.0, 1.2], "900 K": [1.0, 1.0, 1.1, 1.2]}, "highest_power_factor_over_relaxation_time_1e10_W_per_m_K2_s": {"300 K": 4.1, "600 K": 12, "900 K": 22}, "doping_at_that_power_factor_per_cm3": {"300 K": 8e+19, "600 K": 3e+20, "900 K": 6e+20}, "seebeck_coefficient_at_that_power_factor_microvolt_per_K": {"300 K": -130, "600 K": -118, "900 K": -131}, "gap_of_these_bands_eV": 6.26}, "ground_state": {"method": "r²SCAN+rVV10", "program": "our DFT code", "energy_above_hull_meV_per_atom": 0, "magnetic_order_without_4f_moments": "none"}, "notes_on_the_results": {"notes": ["The bands are r²SCAN's, corrected by a fit to HSE06's own levels at 63 k-points. Near the edges the fit misses a point that is left out of it by about 5 meV, on average.", "The bands have a gap of 6.26 eV, against a gap of 5.32 eV in r²SCAN. The 4f electrons of Dy are held in the core. That leaves out their moments, which would scatter the carriers, and their levels, which may lie in the gap and trap them.", "Within 0.3 eV of their bottom, the conduction bands have minima at Γ (one valley).", "These bands leave out spin–orbit coupling, which our DFT code can't give with the PAW files that we made to hold 4f in the core. It would change the coefficient wherever it splits or moves a band's edge. In VASP's r²SCAN, the bands have a gap of 5.30 eV with it, and a gap of 5.34 eV without."]}, "run_times": {"this_property": ["Our DFT code, r²SCAN single point, 2 runs (12 atoms): 6 s (72 k-points) and 14 s (280 k-points) on 4 vCPUs.", "Our DFT code, r²SCAN single point with band energies, 2 runs (12 atoms, 72 k-points): 6 s (bands at 137 k-points) and 7 s (bands at 130 k-points) on 16 vCPUs (AMD EPYC).", "Our DFT code, r²SCAN single point with band energies, 6 runs (12 atoms, 72 k-points): from 9 s (bands at 5 k-points) to 11 s (bands at 15 k-points) on 4 vCPUs, summing to 61 s.", "Gaussian-process model of a hybrid's correction to the bands, 3 runs: 1 to 2 s each on 4 vCPUs (Intel Xeon), summing to 4 s.", "Our DFT code, HSE06 single point with band energies, 2 runs (12 atoms, 45 k-points, light settings): 72 s (bands at 20 k-points) and 1.8 min (bands at 28 k-points) on 16 vCPUs (AMD EPYC).", "BoltzTraP2, band interpolation and Boltzmann transport (12 atoms, 7 bands, 215 irreducible k-points): 5 s on 4 vCPUs (Intel Xeon).", "BoltzTraP2, band interpolation and search for valleys (12 atoms, 7 bands, 215 irreducible k-points): 3 s on 4 vCPUs (Intel Xeon).", "Together these used 58 vCPU-minutes."]}}